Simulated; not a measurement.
{"formula": "MnPt5Ag2", "space_group": "I4/mmm", "property": "optical response and colour of a metal", "method": {"name": "r²SCAN", "program": "dft", "known_error": "In our tests on 21 metals, its reflectance near 633 nm missed the measured one by 4 percentage points in the median, but by 19 to 28 in copper, TiN and AuAl₂, and in an earlier test by 38 in VN."}, "notes": ["The spectrum is that of independent particles, without local fields or spin–orbit coupling. The free electrons' damping isn't calculated, but taken as 0.1 eV. The transitions between bands are smeared by 0.1 eV, and their lifetimes, which would smooth peaks and dips, are left out.", "A reflectance is a flat surface's at normal incidence, and the colour is that of its mirror reflection in daylight. They and ε are means over polarisations. The film is free-standing and has that mean ε, and the sunlight is AM1.5G. The sphere is far smaller than the wavelength, and a value for a range is a mean over photon energy.", "r²SCAN puts the filled d bands of Ag too high, so any transitions from them begin too low, in a true metal by some tenths of an eV. These are the figures of the magnetic order that is given, and can change much with that order. The plasma energy and colour can be far off if the moments are false.", "The lowest plasmon is taken as the first energy at which ε₁ rises through zero with an ε₂ under 2, or under 5 if that zero is sharp.", "The remaining notes are on the crystal's structure and ground state.", "A non-collinear magnetic order, of which none was calculated, may be lower.", "r²SCAN can give a metal moments that are too large, or that the real one lacks, and can choose the wrong order."], "caution": "The crystal's structure or ground state is in some doubt; see the notes after the results.", "values": {"unscreened_plasma_energy_of_free_electrons_eV": 4.68, "least_unscreened_plasma_energy_over_polarisations_eV": 3.34, "polarisation_of_plasmon_and_onset": "across c", "lowest_plasmon_eV": null, "interband_onset_eV": null, "reflectance_percent": {"450 nm": 63, "550 nm": 62, "633 nm": 66, "650 nm": 67}, "permittivity_at_633_nm": {"ε1": -10, "ε2": 23}, "interband_ε2": {"0.5 eV": 101, "0.75 eV": 78, "1 eV": 52, "1.25 eV": 42, "1.5 eV": 33, "2 eV": 22, "3 eV": 12, "5 eV": 4.8}, "plasmonic_quality_−ε1/ε2_at_633_nm": 0.46, "colour_CIELAB": {"L*": 83, "a*": 2, "b*": 0, "C*": 2}, "sunlight_absorbed_by_an_opaque_piece_percent": 31, "daylight_through_a_10_nm_film_percent": 20, "width_of_hyperbolic_range_eV": 0.0, "absorption_of_a_small_sphere_in_water_um2_per_um3": {"400 to 700 nm": 14, "700 to 1350 nm": 3.5}, "mean_interband_ε2_from_800_to_2500_nm": 59}, "structure": {"cell": {"a": 3.946, "c": 16.026}, "sites": [["Mn", "2a", 0, 0, 0], ["Pt", "2b", 0, 0, 0.5], ["Pt", "8g", 0, 0.5, 0.1187], ["Ag", "4e", 0, 0, 0.2507]], "relaxed_in": "r²SCAN", "starting_structure": "a calculated one from the Alexandria database"}, "ground_state": {"method": "r²SCAN", "program": "dft", "energy_above_hull_meV_per_atom": 52, "magnetic_order": "ferromagnetic", "kind_of_order_is_decided_in_this_method": false}, "notes_on_the_results": {"notes": ["The free electrons' plasma energy is 4.68 eV (5.2 across c and 3.3 along c). The plasmon is given for light polarised across c, where the crystal conducts best. That polarisation's ε₁ first rises through zero at 7.29 eV, but with an ε₂ of 3.7 that is too damped to count as a plasmon. With such a loss a zero counts only if its width is under a fifth of its energy, and this one's width is more than that energy. That polarisation has no plasmon up to 24 eV.", "For light polarised across c, the ε₂ of the transitions between bands is already over 1 at 0.3 eV, the lowest energy that is looked at, so no onset is given.", "The absorption of a small sphere of it in water has no strong, clear peak between 0.5 and 5 eV, but rises to 107 μm² per μm³ by 5 eV. The sphere's plasmon needs ε₁ near −3.5 and a small ε₂.", "From 0.40 eV to 0.61 eV, ε₁ is negative for one polarisation and positive for another, and that is the widest of several such stretches. But to count as hyperbolic it has to be larger in size than ε₂ in both, and no such range is 0.05 eV wide. Within that stretch it comes nearest at 0.48 eV, where ε is −77 + 122i across c and 16 + 114i along c.", "The remaining notes are on the crystal's structure and ground state.", "The magnetic order is undecided, since the lowest states are too close to rank with confidence."]}, "run_times": {"this_property": ["r²SCAN single point with independent-particle optics (8 atoms, 1,152 k-points, 144 bands, k·p interpolation between the k-points, spin-polarised): 89 s on 16 vCPUs (AMD EPYC)."]}}